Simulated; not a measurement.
{"formula": "Sr2Ir3Ge", "space_group": "R-3m", "property": "optical response and colour of a metal", "method": {"name": "r²SCAN", "program": "dft", "known_error": "In our tests on 21 metals, its reflectance near 633 nm missed the measured one by 4 percentage points in the median, but by 19 to 28 in copper, TiN and AuAl₂, and in an earlier test by 38 in VN."}, "notes": ["The spectrum is that of independent particles, without local fields or spin–orbit coupling. The free electrons' damping isn't calculated, but taken as 0.1 eV. The transitions between bands are smeared by 0.1 eV, and their lifetimes, which would smooth peaks and dips, are left out.", "A reflectance is a flat surface's at normal incidence, and the colour is that of its mirror reflection in daylight. They and ε are means over polarisations. The film is free-standing and has that mean ε, and the sunlight is AM1.5G. The sphere is far smaller than the wavelength, and a value for a range is a mean over photon energy.", "The lowest plasmon is taken as the first energy at which ε₁ rises through zero with an ε₂ under 2, or under 5 if that zero is sharp. The strongest peak of energy loss can lie far higher. Over 8 eV ε₁ often grazes zero, so the plasmon can be many eV wide, and another zero could have counted. Its energy hasn't been tested against measurement."], "caution": "The crystal's structure or ground state is in some doubt; see the notes after the results.", "values": {"unscreened_plasma_energy_of_free_electrons_eV": 3.76, "least_unscreened_plasma_energy_over_polarisations_eV": 3.69, "polarisation_of_plasmon_and_onset": "none, as they are those of the mean ε", "lowest_plasmon_eV": 12.94, "interband_onset_eV": null, "reflectance_percent": {"450 nm": 60, "550 nm": 65, "633 nm": 68, "650 nm": 67}, "permittivity_at_633_nm": {"ε1": -13, "ε2": 24}, "interband_ε2": {"0.5 eV": 67, "0.75 eV": 71, "1 eV": 50, "1.25 eV": 37, "1.5 eV": 32, "2 eV": 22, "3 eV": 8.0, "5 eV": 6.1}, "plasmonic_quality_−ε1/ε2_at_633_nm": 0.53, "colour_CIELAB": {"L*": 84, "a*": 1, "b*": 5, "C*": 6}, "sunlight_absorbed_by_an_opaque_piece_percent": 35, "daylight_through_a_10_nm_film_percent": 24, "width_of_hyperbolic_range_eV": 0.0, "absorption_of_a_small_sphere_in_water_um2_per_um3": {"400 to 700 nm": 21, "700 to 1350 nm": 4.0}, "mean_interband_ε2_from_800_to_2500_nm": 51}, "structure": {"cell": {"a": 5.624, "c": 12.522}, "sites": [["Sr", "6c", 0, 0, 0.3756], ["Ir", "9d", 0.5, 0, 0.5], ["Ge", "3a", 0, 0, 0]], "relaxed_in": "r²SCAN", "starting_structure": "a calculated one from the Alexandria database"}, "ground_state": {"method": "r²SCAN", "program": "dft", "energy_above_hull_meV_per_atom": 115, "magnetic_order": "none"}, "notes_on_the_results": {"notes": ["The free electrons' plasma energy is 3.76 eV (3.7 across c and 3.9 along c). The mean ε₁ first rises through zero at 0.46 eV, but with an ε₂ of 78 that is too damped to count as a plasmon. The lowest zero that is sharp, or has little loss, is the plasmon at 12.94 eV.", "Up to 8 eV, the mean ε₂ of the transitions between bands has a local peak of 76 at 0.6 eV. It is already over 1 at 0.3 eV, the lowest energy that is looked at, so no onset is given. A clear window, in which it stays under 1 just above the plasmon, is looked for only where the plasmon lies under 5 eV.", "At 633 nm, depending on the polarisation, it reflects 69% across c and 66% along c, a contrast of 3 points.", "The absorption of a small sphere of it in water has no strong, clear peak between 0.5 and 5 eV, but rises to 59 μm² per μm³ by 5 eV. The sphere's plasmon needs ε₁ near −3.5 and a small ε₂.", "From 6.33 eV to 7.91 eV, ε₁ is negative for one polarisation and positive for another, and that is the widest of several such stretches. But to count as hyperbolic it has to be larger in size than ε₂ in both, and no such range is 0.05 eV wide. Within that stretch it comes nearest at 7.33 eV, where ε is 1.5 + 6.0i across c and −1.3 + 5.4i along c.", "The remaining notes are on the crystal's structure and ground state.", "Spin–orbit coupling takes the ground state's density of states at the Fermi level from 0.53 to 0.83 per eV per atom. So large a change may come from a sharp peak, and is then unreliable."]}, "run_times": {"this_property": ["r²SCAN single point with independent-particle optics (6 atoms, 8×8×8 k-mesh, 102 bands, k·p interpolation between the k-points): 2.2 min on 4 vCPUs (Intel Xeon)."]}}